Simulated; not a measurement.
{"formula": "Hg2GeS4", "space_group": "I-42m", "property": "effective masses", "method": {"name": "r²SCAN+rVV10 without spin–orbit coupling or phonons, as the bare bands' conductivity masses, averaged over each edge's carriers at 300 K", "program": "The DFT code and BoltzTraP2 26.3.1", "known_error": "In our tests against HSE06 with spin–orbit coupling, r²SCAN's mean masses were 8% off for the electrons of 12 semiconductors and 13% off for the holes of nine, which were mostly too light."}, "notes": ["A carrier's mass is the harmonic mean over directions.", "The distance to the next band is the least at one k-point, among the states within 0.1 eV of the edge.", "Spin–orbit coupling on its heavy atoms can change the masses markedly.", "Spin–orbit coupling splits a degenerate valence top, and can make the holes' density-of-states mass lighter.", "The remaining notes are on the crystal's structure and ground state.", "The gap in r²SCAN+rVV10 is typically 20 to 30% too narrow, by our tests."], "values": {"electron_mass_mₑ": 0.2, "electron_masses_by_direction_mₑ": {"in the ab plane": 0.17, "along c": 0.27}, "electron_density_of_states_mass_mₑ": 0.19, "effective_density_of_conduction_states_at_300_K_per_cm3": 2.1e+18, "conduction_bottom_at": "Γ", "distance_to_the_next_conduction_band_eV": 1.85, "hole_mass_mₑ": 0.91, "hole_masses_by_direction_mₑ": {"in the ab plane": 0.92, "along c": 0.89}, "hole_density_of_states_mass_mₑ": 1.6, "effective_density_of_valence_states_at_300_K_per_cm3": 5.2e+19, "valence_top_at": "Γ", "distance_to_the_next_valence_band_eV": 0.0}, "structure": {"cell": {"a": 5.846, "c": 10.124}, "sites": [["Hg", "4d", 0, 0.5, 0.25], ["Ge", "2a", 0, 0, 0], ["S", "8i", 0.2377, 0.2377, 0.1028]], "relaxed_in": "r²SCAN+rVV10", "starting_structure": "a calculated one, made by putting other elements into a structure from the Materials Project or the Crystallography Open Database and relaxing it with the learned potential PET-OMat"}, "ground_state": {"method": "r²SCAN+rVV10", "program": "dft", "energy_above_hull_meV_per_atom": 15, "magnetic_order": "none"}, "notes_on_the_results": {"notes": ["Two bands meet at the valence top, to within 5 meV.", "The remaining notes are on the crystal's structure and ground state.", "Another structure of this formula, one built by analogy with a form of Hg₂GeSe₄, in space group I-4, lies 10 meV per atom below the crystal."]}, "run_times": {"this_property": ["r²SCAN+rVV10 single point with band energies, 2 runs (7 atoms, 75 k-points): 14 s (bands at 38 k-points) and 14 s (bands at 50 k-points) on 4 vCPUs (Intel Xeon).", "r²SCAN+rVV10 single point with band energies, 4 runs (7 atoms, 75 k-points): from 8 s to 34 s (both of those: bands at 320 k-points) on 16 vCPUs, summing to 91 s.", "BoltzTraP2, band interpolation and Boltzmann transport (7 atoms, 4 bands, 510 irreducible k-points): 18 s on 4 vCPUs (AMD EPYC).", "Together these used 27 vCPU-minutes."]}}